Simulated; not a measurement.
{"fragment": "HCO", "formula": "CHO", "covered_by": "CH2CHCH2*, 3 in the cell, or 2.7 a nm²", "face": "Mo(110)", "about": "Part of a network of reactions for the thermal atomic layer deposition of Mo on itself. The slab was cut from the crystal at rev-vdW-DF2's lattice (a = 3.149 Å), and is 6.7 Å thick, with its lowest 50% of atoms held. In rev-vdW-DF2's tests of this slab with Cl, CO and an adatom, a finer k-mesh than the energies' moved an energy of adsorption by up to 0.03 eV (1.5%), a wider cell (where the site was the same) by 0.02 eV (0.8%), and more held layers by 0.02 eV (0.9%), where the percentages are of those energies' mean size. ", "method": "Plane-wave PAW DFT in our DFT code. rev-vdW-DF2 made the structures and vibrations, from starts that learned potentials proposed, and r²SCAN+rVV10, optB88-vdW and RPBE are single points on those structures. optB88-vdW is close kin to rev-vdW-DF2, so their agreement shows little. RPBE has no dispersion, so it binds large fragments too weakly, to the slab and to each other. A star marks what is adsorbed. Energies are electronic, with no zero-point energy unless they say so. PET-MAD ran with D3 dispersion. The slab is Mo64, with its lowest 32 atoms held, in a cell of 1.12 nm² by 22.5 Å, with a dipole correction. Its k-mesh is 2×2 shifted for structures and 3×3 for energies, which are extrapolated from a Gaussian smearing of 0.2 eV. Each energy had a search for lower electronic states. rev-vdW-DF2's also tested for a magnet, and the other methods have spin only where it found one. In a bond or a structure the slab's atoms are marked (s) and the layer's (l), and z is from the slab's highest atom under the layer alone. Atoms count as bonded within 1.22 times the sum of their covalent radii plus 0.1 Å, and hollows of different stacking aren't told apart. Wavenumbers are with the slab held still, so by the reduced mass the stretch of a bond to one of its atoms is too low, by up to about half where that atom is much the lighter. The layer is held still too, so the stretch of a heavy atom's bond to one of its light atoms can be several times too low. The layer's copies are spectators, and whatever the equation names is added to them. Every structure has that same count, which stay whole on the slab but are arranged anew, and its energy is taken against the layer alone, as its own search arranged it, which needn't be the lowest way. What is added can squeeze the spectators into the rest of a small cell, which can cost more than on a wide face at this coverage. Only a metal atom that is added, bare or in a complex, may bond to spectators, and not if one of its ligands is their like. Any other bond to one counts as another species, and so as another step. Whether such a layer would form, or last at a process's temperature, isn't tested here.", "the_layer_alone_in_rev-vdW-DF2": {"copies_by_their_bonds": {"C to 1 Mo; C to 2 Mo; C to 3 Mo; H to 1 Mo (×2)": 2, "C to 1 Mo; C to 3 Mo (×2); H to 1 Mo (×2)": 1}}, "known_errors": ["Against 9 binding energies of H, O and small molecules on Ru, Rh and Ir, derived from measurements, the mean absolute error was 0.33 eV (29% of the mean size) in rev-vdW-DF2, 0.49 (43%) in r²SCAN+rVV10, 0.33 (29%) in optB88-vdW and 0.29 (25%) in RPBE. In rev-vdW-DF2, all of them were too strong. RPBE's error is mostly that of NH₃ and two alkanes, which it binds too weakly or not at all. In rev-vdW-DF2, 7 differences between them of over 0.2 eV (0.61 on average) were 25% off, and 100% had the right sign. So rev-vdW-DF2 missed our pass mark (0.2 eV and 25%, with differences under 50% off and 85% right in sign). Trends between faces are barely tested. No measured case had a halogen, a precursor or a large ligand, or was on Mo or a compound.", "That check is of clean faces. Among spectators only two values were checked, water's binding among O on Ru and CO's barrier to burning among O on Rh (with 0.44 of a layer, against the measured 0.5), and the mean absolute error was 0.18 eV (20% of the mean size) in rev-vdW-DF2, 0.33 (37%) in r²SCAN+rVV10, 0.18 (21%) in optB88-vdW and 0.27 (30%) in RPBE. These are too few for a pass.", "A lower arrangement may exist. A fragment that is no step's reactant has seldom had such a start.", "Of 161 random states and tops on covered faces, a search twice as long from another seed found one lower by over 0.1 eV for 29 (18%), by 1.12 eV at most, and only a higher one for 25. It found one for 1 of the 2 that had none.", "In 14 random cases with no spin in the narrower cells, VASP's r²SCAN+rVV10 gave the saddles' heights over their two ends within 0.008 eV of this program's on average (1.0% of their mean size), and 0.04 eV at worst."], "search": "The learned potential PET-MAD relaxed 72 starts, and then 32 changes to the lowest. Some were set aside, as it broke up (5 starts); it bonded to a spectator (3 starts). Another learned potential relaxed the lowest again. DFT relaxed 5 of the proposed structures.", "reaction": "CH4(g) + H2O(g) → HCO* + 2.5 H2(g)", "its_energy_eV": {"covered": {"rev-vdW-DF2": 0.22, "r²SCAN+rVV10": 0.25, "optB88-vdW": 0.16, "RPBE": 1.07, "range": "0.91 eV, 214% of their mean size (0.09 eV without RPBE)", "signs": "agree"}, "clean": {"rev-vdW-DF2": 0.19, "r²SCAN+rVV10": 0.25, "optB88-vdW": 0.16, "RPBE": 0.96}}, "rise_from_the_clean_face_eV": {"rev-vdW-DF2": 0.03, "r²SCAN+rVV10": 0.0, "optB88-vdW": 0.01, "RPBE": 0.11, "range": "0.11 eV, of values near zero (0.03 eV without RPBE)", "signs": "too near zero to tell"}, "in_rev-vdW-DF2": {"bonded": "C to 3 Mo; O to 2 Mo", "bonded_on_the_clean_face": "C to 3 Mo; O to 2 Mo", "bonds_to_the_slab_Å": {"C1–Mo(s)": [2.15, 2.29, 2.33], "O3–Mo(s)": [2.09, 2.21]}, "own_bonds_Å": {"C1–H2": 1.11, "C1–O3": 1.43}, "bader_charge_e": -1.24, "bader_charges_e": {"C1": -0.22, "H2": 0.03, "O3": -1.05}, "work_function_eV": {"the_layer_alone": 3.64, "with_it": 3.62}, "wavenumbers_cm-1": "179 265 340 380 483 684 858 1158 2899", "to_the_nearest_spectators_Å": ["O3–H(l) 2.15", "O3–H(l) 2.68", "C1–H(l) 2.75"], "structure_Å": "C1 0.00 0.00 1.41; H2 0.40 -0.30 2.40; O3 -1.41 0.25 1.52; Mo(s) 1.25 -1.16 -0.12; Mo(s) 0.47 1.49 -0.07; Mo(s) -1.42 -1.16 -0.02; Mo(s) -2.37 1.46 -0.06; H(l) -3.36 0.49 2.39; H(l) -1.84 -2.25 2.37; H(l) 0.74 2.49 2.31"}, "run_times": ["a search for a fragment's layers with the learned potential PET-MAD (128 atoms): 2,305 s on 16 vCPUs (AMD EPYC).", "anneals by molecular dynamics, and relaxations with a learned potential, and not DFT (88 atoms): 115 s on one shared H100.", "relaxations with a learned potential, and not DFT, 2 runs (88 to 91 atoms): 1 to 2 s each on one shared H100.", "rev-vdW-DF2 relaxation of a slab in our DFT code, 9 runs (88 to 91 atoms): 65 to 374 s each on 16 vCPUs (AMD EPYC, Intel Xeon).", "rev-vdW-DF2 single point on a slab in our DFT code, with a search for lower electronic states, 4 runs (88 to 91 atoms): 32 to 444 s each on 16 vCPUs (AMD EPYC, Intel Xeon).", "a search for a fragment's poses with the learned potential PET-MAD (67 atoms): 72 s on 16 vCPUs (AMD EPYC).", "a search for a fragment's poses among spectators with the learned potential PET-MAD (91 atoms): 743 s on 16 vCPUs (Intel Xeon).", "r²SCAN+rVV10 single point on a slab in our DFT code, with a search for lower electronic states, 2 runs (88 to 91 atoms): 117 to 306 s each on 16 vCPUs (AMD EPYC, Intel Xeon).", "optB88-vdW single point on a slab in our DFT code, with a search for lower electronic states, 2 runs (88 to 91 atoms): 44 to 52 s each on 16 vCPUs (AMD EPYC).", "RPBE single point on a slab in our DFT code, with a search for lower electronic states, 2 runs (88 to 91 atoms): 41 to 204 s each on 16 vCPUs (AMD EPYC, Intel Xeon).", "rev-vdW-DF2 force constants of an adsorbate by finite differences in our DFT code (91 atoms): 1,255 s on 16 vCPUs (Intel Xeon)."]}